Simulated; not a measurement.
{"formula": "LuPd3", "space_group": "Pm-3m", "property": "relaxed structure and ground state", "method": {"name": "PBEsol", "program": "dft", "in_general": "The crystal is relaxed with density functional theory in a plane-wave PAW code, using PBEsol, a GGA functional, with spin. DFT starts from a learned potential's guess (PET-MAD or PET-OMat) where that lies near the starting structure, and from the starting structure too where the guess goes far. A few collinear magnetic orders are tried wherever a moment survives, and the relaxation keeps the starting symmetry unless such an order lowers it. All this is at 0 K, for perfectly ordered crystals, without zero-point energy, spin–orbit coupling, a Hubbard U or long-range dispersion forces."}, "values": {"volume_Å3_per_atom": 16.21, "density_g_per_cm3": 12.66, "formation_energy_eV_per_atom": -0.891, "band_gap_eV": 0.0, "magnetic_order": "none"}, "structure": {"cell": {"a": 4.018}, "sites": [["Lu", "1a", 0, 0, 0], ["Pd", "3c", 0, 0.5, 0.5]], "relaxed_in": "PBEsol", "starting_structure": "a measured one from the Crystallography Open Database", "before_relaxation": {"space_group": "Pm-3m", "cell": {"a": 4.029}, "sites": [["Lu", "1a", 0, 0, 0], ["Pd", "3c", 0, 0.5, 0.5]]}}, "measured": ["Measured at an unlisted temperature: a = 4.029 Å (Erdmann and Keller, Journal of Solid State Chemistry 7, 40, 1973; COD 1523562). The relaxed volume is 0.8% smaller."], "notes_on_the_results": {"notes": ["Relaxed LuPd₃: space group Pm-3m, 4 atoms in the primitive cell, 16.21 Å³ per atom, 12.66 g/cm³", "Neighbours: Lu has 12 Pd at 2.84 Å [cuboctahedron]. Pd has 4 Lu at 2.84 Å and 8 Pd at 2.84 Å [cuboctahedron].", "Formation energy: −0.891 eV per atom, from hcp Lu (space group P6_3/mmc) and fcc Pd (space group Fm-3m).", "Magnetism: no moments. No lower state came from starting with parallel spins.", "Band gap (PBEsol): none, so it is a metal. The density of states at the Fermi level, averaged over about 0.1 eV, is 0.63 per eV per atom."]}, "run_times": {"this_calculation": ["PBEsol single point, 4 runs (4 atoms): from 3 s (128 k-points, spin-polarised) to 5 s (500 k-points, spin-polarised, light settings) on 4 vCPUs (AMD EPYC), summing to 14 s.", "PBEsol relaxation, 2 runs (4 atoms, 5 steps): 4 s (9×9×9 k-mesh) and 10 s (3,456 k-points) on 4 vCPUs (AMD EPYC).", "PBEsol single point with band energies (4 atoms, 686 k-points, bands at 140 k-points): 6 s on 4 vCPUs (AMD EPYC).", "Together these used 2.3 vCPU-minutes."]}}